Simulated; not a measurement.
{"material": "amorphous As₂₂Sb₂₂Te₃₂Se₂₄", "nominal_atomic_percent": {"As": 22.0, "Sb": 22.0, "Se": 24.0, "Te": 32.0}, "how_its_cells_were_made": "A learned potential (a NEP) cooled 6 melts of about 100 atoms (starting temperature 1200 K) at 0.7 K/ps, under 0.3 GPa, and another, PET-MAD, annealed them. VASP, in r²SCAN+rVV10 without spin, then relaxed each glass's atoms and volume at 0 K. The melts were cooled under a load, which was chosen to bring six trial glasses near their measured densities. So fast a quench leaves more disorder than a real glass has, and the composition may really crystallise or unmix.", "cell": "Number 3 of 6. One cell's values scatter about the glass's.", "atoms_in_the_cell": {"As": 22, "Sb": 22, "Se": 24, "Te": 32}, "structure": {"method": "A learned potential's quench, last relaxed in r²SCAN+rVV10 by our DFT code.", "cubic_cell_side_angstrom": 14.635, "positions_angstrom": {"As": [[13.32, 10.44, 10.14], [7.05, 9.75, 0.3], [8.38, 2.51, 10.79], [6.23, 4.08, 8.09], [14.27, 14.03, 8.77], [0.45, 2.84, 6.62], [8.96, 4.97, 11.07], [3.56, 2.66, 1.29], [10.4, 8.3, 0.35], [12.6, 3.26, 0.88], [3.07, 12.49, 10.53], [10.21, 9.04, 9.51], [1.67, 0.25, 7.53], [2.84, 11.74, 2.66], [9.94, 5.87, 14.48], [6.45, 12.83, 11.45], [4.48, 14.38, 11.39], [0.15, 4.43, 0.59], [11.17, 11.33, 9.3], [1.14, 2.2, 0.83], [11.6, 11.27, 6.86], [4.98, 0.53, 9.06]], "Sb": [[2.22, 6.02, 10.98], [13.0, 6.65, 10.23], [12.14, 10.61, 2.74], [6.4, 5.05, 13.22], [13.0, 0.54, 12.09], [13.97, 7.66, 13.95], [2.67, 0.63, 3.78], [3.17, 7.22, 4.27], [3.47, 8.15, 0.61], [7.22, 3.1, 1.87], [9.57, 1.48, 5.14], [0.24, 5.06, 3.21], [2.91, 4.01, 6.7], [3.38, 8.89, 8.12], [9.64, 5.49, 7.07], [8.46, 12.42, 4.18], [11.56, 12.04, 13.19], [7.69, 9.14, 6.46], [10.03, 0.66, 14.23], [12.46, 13.84, 6.62], [14.54, 9.31, 5.82], [2.56, 13.93, 13.84]], "Se": [[9.58, 2.34, 2.15], [2.78, 4.61, 3.49], [9.26, 11.7, 6.6], [7.63, 5.68, 0.93], [13.61, 1.49, 9.63], [4.97, 6.83, 10.44], [14.47, 4.95, 11.48], [13.92, 12.29, 11.59], [5.07, 7.93, 2.72], [8.27, 3.0, 7.62], [12.59, 13.83, 0.11], [4.47, 0.65, 0.33], [10.49, 14.2, 11.74], [4.44, 13.32, 3.49], [5.75, 7.57, 12.5], [11.6, 5.42, 1.48], [9.51, 12.76, 0.64], [14.18, 11.32, 4.24], [2.52, 9.78, 5.76], [7.42, 0.0, 5.01], [11.9, 7.82, 12.31], [1.68, 6.94, 8.51], [4.9, 10.99, 10.94], [1.06, 13.92, 5.43]], "Te": [[1.45, 8.61, 12.38], [6.48, 4.23, 4.38], [7.47, 6.25, 9.15], [11.65, 4.41, 5.37], [11.37, 14.2, 3.98], [8.87, 9.34, 13.08], [3.84, 11.05, 0.3], [11.72, 3.07, 13.04], [8.76, 9.08, 2.23], [1.32, 1.71, 12.91], [3.77, 4.73, 14.1], [8.42, 6.17, 4.48], [0.38, 10.94, 8.17], [3.54, 12.98, 7.96], [13.65, 10.35, 0.25], [7.7, 9.78, 9.31], [7.21, 13.78, 9.11], [13.77, 5.14, 6.97], [1.07, 13.47, 1.68], [6.95, 12.36, 0.57], [7.45, 1.72, 13.15], [1.2, 8.15, 2.28], [14.38, 2.38, 4.12], [2.67, 3.29, 9.49], [6.09, 11.02, 5.15], [4.36, 1.7, 5.91], [5.32, 7.34, 6.69], [11.16, 4.52, 9.65], [10.57, 0.79, 7.82], [5.75, 2.95, 10.44], [11.88, 8.06, 3.67], [11.04, 8.1, 7.16]]}}, "density": {"method": "The volume that VASP's r²SCAN+rVV10 gave after the learned potential's quench.", "known_error": "It was about 4% under the measured density in 32 chalcogenide glasses and films.", "g_per_cm3": 5.46}, "thermal_conductivity": {"method": "Calculated by the harmonic theory of Allen and Feldman, in r²SCAN+rVV10 without spin, by our plane-wave PAW DFT code. That relaxed the cell's atoms again at its volume, to 0.003 eV/Å, and found its force constants by perturbation theory, at 300 eV and Γ. They were interpolated to 4×4×4 wavevectors. The long-ranged forces of the Born charges are left out in this cell, where the filled and empty levels at that k-point, which may be a defect's, lie within 0.5 eV, and the levels there are smeared by 0.05 eV. A mode's diffusivity sums its couplings to the others by the heat flux, and we gave that sum's delta function a Gaussian's standard deviation of 0.31 meV, which is four spacings of the lower half of the modes. The modes have Bose–Einstein statistics, and the structure is frozen at every temperature. Anharmonicity, the long free paths of sound waves, any electrons' heat and a film's interfaces are left out.", "known_error": "It usually reads low, and it failed its check on changes. For about 35 chalcogenide glasses and films at room temperature, it gave a median of about 0.75 of the measured value, and 0.6 to 1.15 for eight in ten. Most bulk selenides read about 0.7, as did Ge₂Sb₂Te₅, the best-measured film, while one laboratory's films and two Te-rich glasses mostly read high. It followed the changes among bulk Ge–Ga–Se glasses, but among like tellurides it did worse than assuming none. Other temperatures are unchecked, and many such glasses soften or crystallise below 600 K.", "cautions": ["Some of these results are doubtful; see the notes after them."], "at_300_k_w_per_m_k": 0.151, "along_x_y_and_z_at_300_k_w_per_m_k": [0.154, 0.144, 0.154], "by_temperature_w_per_m_k": {"100 K": 0.141, "150 K": 0.147, "200 K": 0.149, "250 K": 0.15, "300 K": 0.151, "400 K": 0.151, "500 K": 0.152, "600 K": 0.152}, "notes_on_the_results": {"cautions": ["In this cell, some interpolated modes away from Γ are imaginary, and are left out."]}}, "run_times": ["r²SCAN+rVV10 relaxation, perturbation theory and Allen–Feldman sums in our DFT code (100 atoms): 1,006 s on 16 vCPUs (AMD EPYC)."]}